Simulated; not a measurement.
{"formula": "Nd2MgIrO6", "space_group": "P2_1/c", "property": "effective masses", "method": {"name": "r²SCAN without spin–orbit coupling or phonons, as the bare bands' conductivity masses, averaged over each edge's carriers at 300 K", "program": "Our DFT code and BoltzTraP2 26.3.1", "known_error": "We have no test on magnets or on bands as narrow as its electrons' and holes', whose masses depend strongly on the functional, and whose real carriers often hop as small polarons."}, "notes": ["A carrier's mass is the harmonic mean over directions.", "The distance to the next band is the least at one k-point, among the states within 0.1 eV of the edge.", "Spin–orbit coupling on its heavy atoms can change the masses markedly.", "Real 4f levels, which are left out, can lie within the gap, and then take the place of a band edge.", "The moments are held in their order, which a real crystal may have lost at 300 K. Another order, even of nearly the same energy, can halve or double a heavy mass.", "The remaining notes are on the crystal's structure and ground state.", "Nd is calculated as trivalent, with its 4f electrons held in the core, so their moment and levels are left out. Its PAW file is pslibrary's, regenerated with an added f projector that was set by agreement with VASP.", "The ground state's values with spin–orbit coupling are our DFT code's without it, plus the changes that VASP finds in r²SCAN, since our DFT code can't add it with our PAW files that hold 4f electrons in the core.", "The magnetic orders were compared without spin–orbit coupling, which is strong on Ir, and can change which is lowest.", "r²SCAN can choose the wrong magnetic order, or give one to a crystal that really has none."], "caution": "Some of these results are doubtful; see the notes after them.", "values": {"electron_mass_mₑ": 8.8, "electron_masses_by_direction_mₑ": {"along b": 4.8, "at 20° from the normal to the ab plane": 10, "at 15° from [10−1]": 28}, "electron_density_of_states_mass_mₑ": 9.2, "effective_density_of_conduction_states_at_300_K_per_cm3": 7e+20, "distance_to_the_next_conduction_band_of_its_spin_eV": 0.0, "hole_mass_mₑ": 5.5, "hole_masses_by_direction_mₑ": {"along b": 2.5, "at 12° from a": 8.7, "at 12° from the normal to the ab plane": 35}, "hole_density_of_states_mass_mₑ": 11, "effective_density_of_valence_states_at_300_K_per_cm3": 9.1e+20, "distance_to_the_next_valence_band_of_its_spin_eV": 0.0}, "structure": {"cell": {"a": 5.465, "b": 5.721, "c": 9.516, "beta": 125.29}, "sites": [["Nd", "4e", 0.2665, 0.0611, 0.7483], ["Mg", "2a", 0, 0, 0], ["Ir", "2d", 0.5, 0, 0.5], ["O", "4e", 0.1592, 0.0251, 0.2527], ["O", "4e", 0.2504, 0.7052, 0.0511], ["O", "4e", 0.3548, 0.2088, 0.0485]], "relaxed_in": "r²SCAN", "starting_structure": "a calculated one from the Materials Project"}, "ground_state": {"method": "r²SCAN", "program": "our DFT code", "energy_above_hull_meV_per_atom": 0, "magnetic_order_without_4f_moments": "antiferromagnetic", "kind_of_order_is_decided_in_this_method": false}, "notes_on_the_results": {"notes": ["Two bands of one spin meet at the conduction bottom.", "Two bands of one spin meet at the valence top.", "The gap of these bands, 0.29 eV, is well under HSE06's, 1.52, but HSE06 can overstate the gaps of such compounds, so either may be the nearer.", "The real crystal may be a metal, without these band edges.", "The magnetic cell is twice as large as the crystal's primitive cell. That folds the bands, so the next band can be the same one, brought from another wavevector.", "The remaining notes are on the crystal's structure and ground state.", "The magnetic order is undecided, since the lowest states are too close to rank with confidence.", "The gap depends on the order: in r²SCAN and on the same k-points, another state, with a net moment of 1.0 μB per formula unit, has a gap that is 0.16 eV narrower.", "The ground state's band edges weren't searched for again with spin–orbit coupling, so its gap with that may be too wide.", "Without a U, the gap in r²SCAN of a compound with moments on an open d shell can be several times too narrow.", "Spin–orbit coupling takes the ground state's largest spin moment from 0.45 to 0.27 μB, as VASP has it in r²SCAN."]}, "run_times": {"this_property": ["Our DFT code, r²SCAN single point with band energies, 6 runs (40 atoms, 80 k-points, spin-polarised): from 51 s (bands at 1 k-point) to 3.2 min (bands at 320 k-points) on 16 vCPUs (AMD EPYC), summing to 11 min.", "BoltzTraP2, band interpolation and Boltzmann transport (40 atoms, 20 bands, 344 irreducible k-points): 8 s on 4 vCPUs (Intel Xeon).", "Together these used 2.8 vCPU-hours."]}}